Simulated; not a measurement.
{"film": "amorphous In–Zn oxide (In:Zn = 1:3)", "defect": "one added H", "method": "Plane-wave PAW DFT in VASP 6.6.1, with the potentials In_d, Ga_d_GW, Zn, O and H, at 450 eV, in a periodic amorphous cell of about 72 metal atoms, made self-consistent at the one k-point (¼, ¼, ¼). Each run begins with a rough one in PBEsol, which in a charged cell gives a BRMIX warning, as it starts from neutral atoms. Every run is a single point at a structure that r²SCAN relaxed in our DFT code, in a cell that a learned potential had quenched. A defect's structure is a minimum from a search about one site. It needn't be the lowest there, nor its charge the stable one. The cell has one defect for about 100 O, and a uniform background cancels any charge. Its O are matched to the perfect film's by the least movement, which also names any vacant site, and a distance from the defect is from the nearest of that site and its H. r²SCAN and LAK are meta-GGAs, and HSE06 is a screened hybrid. A quadrupole coupling, as NMR sees it, is C_Q = eQV_zz/h, where V_zz is the largest principal value in size of the electric field gradient at the nucleus, with the atoms at rest and no spin. η is that tensor's asymmetry, from 0 to 1, and near 1 the sign of C_Q means little. Q is 2.85783 for ²H, −25.58 for ¹⁷O, 772 for ¹¹⁵In, 107 for ⁷¹Ga and 122 for ⁶⁷Zn, in mb (Pyykkö, Mol. Phys. 116, 1328, 2018), the last good to 8%. The cores are frozen, so their polarisation is left out. The atoms described are any H, any hydroxyl's O, the nearest metal to any H on metal and, where electrons are trapped, the nearby metal or pair of metals whose spheres gain most s electrons in r²SCAN. Beside an H, those must also match the metals that hold the electrons in our DFT code. If that leaves no O or no metal, the most changed one is added, which is that within 4 Å whose 1s level the defect moves most, up or down. In, Ga and Zn count as bonded to O within 2.65, 2.35 and 2.5 Å, and to H within 2.45, 2.2 and 2.25, and H to O within 1.3.", "film's_making": "The film is modelled by 7 cubic, periodic and stoichiometric cells of 153 atoms, with no surface and no hydrogen of their own. A learned potential cooled each from a melt, at 30 K/ps from 1,900 to 700 K, at no pressure. Most compositions were cooled more slowly, but those like this one then tend to crystallise. 3 more of this film's cells were dropped for beginning to crystallise. r²SCAN relaxed the cells to zero pressure, though a cube keeps a shear stress of about 1 GPa, and aged them: it put a vacancy (neutral, and +2) or a proton at each O, or a hydride beside each metal atom, relaxed, undid that and relaxed again, and kept any form that was over 0.04 eV lower with no O–O or metal–metal bond. A wider search can still find lower ones. A sputtered or ALD film isn't made so, and its structure may differ.", "known_errors": "Against PySCF's r²SCAN with all electrons in 11 small molecules, the gradients at In, Ga and Zn were on average 10 to 12% too small with the usual potentials, and 2 to 4% with semicore ones, which free the next s and p shells. With either they were about 4% too small at O, and 3% too large at H. In four cells of amorphous InGaZnO₄, semicore potentials raised In's by 10%, Ga's by 9% and Zn's by 4%. No value here is corrected for that. In five defects' cells with the usual potentials, a cutoff of 600 eV or four k-points moved an element's in r²SCAN by under 1% on average. No larger cell was tried, and no second code has repeated a film.", "lab_check": "Against seven measured couplings of Zn, Ga and O in crystalline oxides and hydroxides, r²SCAN's median miss was 20%, which misses our bar of 15%, LAK's 20% and HSE06's 18%. r²SCAN's were 20 to 26% too small at three Ga, 43% at the one Zn, and up to 17% too large at three O. With semicore potentials, which we tried afterwards, its median miss was 18%. We found none at In or H, or in a film.", "series": "Quadrupole couplings: added H atoms in amorphous In–Zn oxide (In:Zn = 1:3)", "cell": {"name": "cell 2, site 122", "atoms_with_no_defect": "In18 Zn54 O81", "side_Å": 12.27, "film's_density_g/cm³": 6.03}, "charge": "−1", "hydrogen_is": "H on metal", "atoms_within_4_Å_of_the_defect_or_described_below,_by_their_numbers_in_this_cell,_xyz_in_Å": "H 153: 0.00 0.00 0.00; Zn 28: -1.58 0.00 0.64; Zn 59: 0.95 -0.67 -1.27; O 145: 2.30 0.35 0.23; O 139: -2.27 -0.60 -1.16; In 1: 1.33 0.40 2.24; O 129: -1.46 2.22 -0.09; O 114: -0.74 0.13 2.61; O 103: 0.05 -2.50 -1.12; Zn 62: -0.34 -2.65 0.81; O 122: 1.32 -1.86 1.62; O 76: 0.06 0.10 -2.90; Zn 67: -1.69 0.80 -2.36; In 4: 1.91 2.34 -0.37; O 135: -2.11 -1.97 1.26; O 111: 1.03 2.46 1.68; Zn 39: -0.85 2.94 1.64; Zn 66: 2.89 -1.91 0.36; Zn 52: -1.76 -2.31 -1.98; O 138: 2.81 -1.38 -1.73; Zn 25: -1.73 -1.59 3.11; O 75: -3.79 0.44 0.92; O 143: 2.60 1.82 -2.43; Zn 55: -3.37 2.15 0.10", "about_this_form": ["This form came from a search for H on metal, which usually isn't the lowest at this charge: in r²SCAN a hydroxyl beside a metal–metal bond is often lower.", "The film doesn't go back once this defect is undone, so its changes include a lasting rearrangement."], "nuclei": [{"nucleus": "²H of atom 153", "is": "an H on metal", "neighbours_(and_how_many_O_each_metal_has)": "Zn at 1.71 Å (5 O), Zn at 1.72 Å (4 O); nearest O at 2.33 and 2.62 Å", "C_Q_MHz": {"r²SCAN": 0.063, "LAK": 0.064, "HSE06": 0.066}, "η": {"r²SCAN": 0.26, "LAK": 0.27, "HSE06": 0.25}}, {"nucleus": "¹⁷O of atom 145", "is": "the most changed O within 4 Å", "neighbours_(and_how_many_O_each_metal_has)": "In at 2.11 Å (5 O), In at 2.16 Å (6 O), In at 2.23 Å (6 O), Zn at 2.26 Å (4 O), Zn at 2.34 Å (5 O)", "from_the_defect_Å": 2.33, "in_the_perfect_film": "Zn at 1.99 Å (4 O), In at 2.10 Å (5 O), In at 2.25 Å (6 O), In at 2.38 Å (6 O)", "moved_from_there_Å": 0.34, "in_the_perfect_film_in_r²SCAN": {"C_Q_MHz": 1.55, "η": 0.85}, "C_Q_MHz": {"r²SCAN": -1.68, "LAK": -1.62, "HSE06": -1.77}, "η": {"r²SCAN": 0.58, "LAK": 0.51, "HSE06": 0.54}}, {"nucleus": "⁶⁷Zn of atom 28", "is": "the nearest metal to an H on metal", "neighbours": "O at 2.01, 2.13, 2.15, 2.26 and 2.34 Å; H at 1.71 Å; nearest metal Zn at 2.82 Å", "from_the_defect_Å": 1.71, "in_the_perfect_film": "O at 2.01, 2.05, 2.05, 2.08 and 2.15 Å; nearest metal Zn at 2.74 Å", "moved_from_there_Å": 0.3, "in_the_perfect_film_in_r²SCAN": {"C_Q_MHz": 26.9, "η": 0.13}, "C_Q_MHz": {"r²SCAN": 14.2, "LAK": 14.8, "HSE06": 14.8}, "η": {"r²SCAN": 0.56, "LAK": 0.51, "HSE06": 0.52}}], "other_atoms_within_4_Å": {"columns": "the atom (and its neighbours), its distance from the defect in Å, C_Q in MHz in the perfect film in r²SCAN, the same here in r²SCAN, LAK and HSE06, and η here in r²SCAN", "rows": ["Zn 59 (4 O and 1 H, was 4 O) 1.72 -12.5 -9.7 -10.4 -10.3 0.70", "O 139 (Zn4) 2.62 2.15 3.02 2.92 3.14 0.59", "In 1 (6 O) 2.64 -199 -198 -198 -210 0.91", "O 129 (Zn4) 2.66 -1.30 2.45 2.36 2.52 0.39", "O 114 (In2Zn2) 2.72 3.59 3.16 2.98 3.31 0.44", "O 103 (Zn4) 2.74 1.49 -2.24 -2.13 -2.34 0.23", "Zn 62 (4 O) 2.79 -17.0 -15.7 -16.0 -16.2 0.81", "O 122 (In2Zn2) 2.80 -1.41 1.71 -1.64 1.77 0.99", "O 76 (Zn4) 2.90 1.77 1.32 1.33 1.28 0.38", "Zn 67 (4 O, was 5 O) 3.01 21.0 30.5 31.2 30.7 0.17", "In 4 (5 O) 3.04 -314 -313 -311 -332 0.58", "O 135 (InZn3) 3.15 -1.80 -1.95 -1.83 -2.08 0.64", "O 111 (In2Zn2) 3.15 1.92 1.53 1.51 1.51 0.73", "Zn 39 (4 O) 3.48 15.5 14.5 14.9 14.9 0.60", "Zn 66 (5 O, was 3 O) 3.49 45.8 15.2 15.6 15.3 0.87", "Zn 52 (4 O) 3.51 12.7 12.5 12.7 12.6 0.34", "O 138 (Zn4) 3.58 3.01 2.16 2.03 2.27 0.69", "Zn 25 (4 O) 3.90 22.1 18.8 19.1 19.2 0.44", "O 75 (InZn3) 3.92 2.88 2.99 2.81 3.13 0.68", "O 143 (InZn3) 3.99 -1.27 -1.27 -1.17 -1.39 0.83", "Zn 55 (4 O) 4.00 -12.7 12.1 12.2 12.6 0.18"]}, "run_times": ["r²SCAN ground state, with core levels and field gradients, in VASP, 2 runs (153 to 154 atoms): 330 to 1,181 s each on 16 vCPUs (AMD EPYC, Intel Xeon).", "LAK ground state, with core levels and field gradients, in VASP (154 atoms): 655 s on 16 vCPUs (AMD EPYC).", "HSE06 ground state, with core levels and field gradients, in VASP (154 atoms): 2,154 s on 16 vCPUs (AMD EPYC)."]}